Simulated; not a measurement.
{"formula": "MnFe2Ti3(PO4)6", "space_group": "P1", "property": "magnetic ground state among collinear orders", "method": {"name": "r²SCAN+U (U = 1.7 eV on Mn, 2.5 eV on Fe and 1.4 eV on Ti)", "program": "dft", "known_error": "On oxides and halides with a U in our tests, it told rightly whether a magnet has a net moment or is an antiferromagnet in 158 of 184, missed measured ordered moments by 0.3 μB on average, and gave an order to 10 of 11 that really have none. Its competing phases and elements may have used one too. Put on one zero, their energies agreed within 0.13 meV per atom in nine of ten, but about one magnetic run in fifty ended in another state."}, "notes": ["The moments are spins alone, and a site's is that within a sphere whose radius is about 0.4 of its atom's shortest bond.", "A label such as Fe1 counts that element's sites, in the structure's order.", "In our tests on oxides, the gap in r²SCAN with a U missed measured ones by 0.5 eV on average, and was about as often too wide as too narrow.", "With a U, an order of the d orbitals can distort a crystal far more than it really does."], "caution": "Some of these results are doubtful; see the notes after them.", "values": {"magnetic_order": "antiferromagnetic", "kind_of_order_is_decided_in_this_method": true, "net_moment_μB_per_formula_unit": 0.0, "site_moments_μB": {"Mn": [4.13, -4.13], "Fe1": [3.52, -3.52], "Fe2": [3.55, -3.55], "O7": [0.03, -0.03], "O22": [0.04, -0.04], "O3": [0.03, -0.03]}, "list_of_orders": [{"order": "the ground state's order (spins opposed in none of the Fe1–Mn pairs at 2.91 Å, all of the Fe2–Mn pairs at 4.99 Å, all at 5.02 Å, all of the Fe1–Fe2 pairs at 6.01 Å, 1/3 at 6.06 Å and none at 6.10 Å)", "energy_meV_per_magnetic_atom": -1.4}, {"order": "spins opposed in none of the Fe1–Mn pairs at 2.91 Å, none of the Fe2–Mn pairs at 4.99 Å, none at 5.02 Å, none of the Fe1–Fe2 pairs at 6.01 Å, 2/3 at 6.06 Å and all at 6.10 Å", "energy_meV_per_magnetic_atom": -1.2}, {"order": "spins opposed in none of the Fe1–Mn pairs at 2.91 Å, all of the Fe2–Mn pairs at 4.99 Å, none at 5.02 Å, half of the Fe1–Fe2 pairs at 6.01 Å, 2/3 at 6.06 Å and all at 6.10 Å", "energy_meV_per_magnetic_atom": -0.9}, {"order": "Fe opposed to Mn (spins opposed in all of the Fe1–Mn pairs at 2.91 Å, all of the Fe2–Mn pairs at 4.99 Å, all at 5.02 Å, none of the Fe1–Fe2 pairs at 6.01 Å, none at 6.06 Å and none at 6.10 Å)", "energy_meV_per_magnetic_atom": 0.0}, {"order": "parallel spins", "energy_meV_per_magnetic_atom": 0}]}, "structure": {"cell": {"a": 8.443, "b": 8.518, "c": 8.519, "alpha": 60.83, "beta": 61.1, "gamma": 61.12}, "sites": [["Mn", "1a", 0, 0, 0], ["Fe", "1a", 0.1384, 0.1439, 0.1405], ["Fe", "1a", 0.6404, 0.6451, 0.6419], ["Ti", "1a", 0.2844, 0.289, 0.2864], ["Ti", "1a", 0.4973, 0.4993, 0.4972], ["Ti", "1a", 0.7876, 0.7932, 0.7908], ["P", "1a", 0.0966, 0.6831, 0.4006], ["P", "1a", 0.1943, 0.599, 0.8956], ["P", "1a", 0.3988, 0.1008, 0.6829], ["P", "1a", 0.5935, 0.8995, 0.1921], ["P", "1a", 0.6822, 0.4027, 0.0994], ["P", "1a", 0.8958, 0.195, 0.5958], ["O", "1a", 0.025, 0.6533, 0.8319], ["O", "1a", 0.0574, 0.2008, 0.4011], ["O", "1a", 0.1035, 0.8714, 0.2445], ["O", "1a", 0.1401, 0.5227, 0.334], ["O", "1a", 0.1754, 0.7481, 0.9524], ["O", "1a", 0.1972, 0.4049, 0.0576], ["O", "1a", 0.2433, 0.1036, 0.8718], ["O", "1a", 0.2477, 0.6152, 0.4907], ["O", "1a", 0.3337, 0.1437, 0.5209], ["O", "1a", 0.3907, 0.5661, 0.7348], ["O", "1a", 0.3976, 0.0605, 0.1962], ["O", "1a", 0.4862, 0.2529, 0.617], ["O", "1a", 0.5224, 0.3344, 0.1408], ["O", "1a", 0.5569, 0.9038, 0.7017], ["O", "1a", 0.5609, 0.7373, 0.3855], ["O", "1a", 0.6137, 0.489, 0.2516], ["O", "1a", 0.6483, 0.8374, 0.0233], ["O", "1a", 0.699, 0.5615, 0.9033], ["O", "1a", 0.7359, 0.3904, 0.5604], ["O", "1a", 0.7436, 0.9576, 0.1726], ["O", "1a", 0.8327, 0.0269, 0.6479], ["O", "1a", 0.8733, 0.2483, 0.1042], ["O", "1a", 0.8975, 0.7007, 0.5571], ["O", "1a", 0.9532, 0.173, 0.7465]], "relaxed_in": "r²SCAN+U (U = 1.7 eV on Mn, 2.5 eV on Fe and 1.4 eV on Ti)", "starting_structure": "a calculated one from the Materials Project"}, "ground_state": {"method": "r²SCAN+U", "program": "dft", "energy_above_hull_meV_per_atom": 26}, "notes_on_the_results": {"notes": ["By their coarse meshes of k-points, the list's energies can be several meV off.", "The crystal's structure is within 0.1 Å of space group R3.", "The crystal's relaxation began in space group R3 with 36 atoms in the primitive cell, and didn't keep that symmetry.", "Spins are parallel out to 2.91 Å, and opposed in all of the Fe2–Mn pairs at 4.99 Å and in all at 5.02 Å. The spins form (1 −1 1) layers 1.6 to 2.1 Å apart, two up and two down.", "This is the lowest state found from 32 collinear starts. The list's distances and energies, per Mn or Fe atom, are from rougher runs with fewer k-points, on the structure relaxed from parallel spins. With the full k-points, and relaxed only where that promised a gain, this state lies 1.4 meV per Mn or Fe atom below parallel spins. Relaxing this order promised next to no gain, so its structure is the one to which the parallel start relaxed. The list leaves out further states, from −0.9 up.", "The electrons with a U may settle in several states, and this is the lowest that a search found in this cell. The orbitals with a U have less symmetry than the starting structure, and the atoms were free to follow."]}}